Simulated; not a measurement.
{"formula": "NbSbO4", "space_group": "Pna2_1", "property": "relaxed structure and formation energy", "method": {"name": "r²SCAN", "program": "dft", "known_error": "On oxides and halides in our tests, it missed measured formation enthalpies by 0.07 eV per atom and volumes by 1% on average. Its competing phases and elements may have used any of our builds. Put on one zero, their energies agreed within 0.13 meV per atom in nine of ten, but about one magnetic run in fifty ended in another state."}, "notes": ["A learned potential took the relaxation's first steps, and DFT finished it. No distortion of lower symmetry was looked for, except any that an order of spins or orbitals brings, so the crystal may be unstable against one.", "The values with spin–orbit coupling rest on a further run, with no atom moved. All the others leave it out.", "The hull is built from a list of measured and predicted phases of these elements, in the same method. Most of those were relaxed by a learned potential and then loosely by DFT, which in a few left the potential's cell as it was.", "In our tests the cohesive energies of 22 transition metals missed by 0.4 eV per atom on average, and a compound carries its elements' errors in proportion.", "A label such as O1 counts that element's sites, in the structure's order.", "The formation energy is relative to bcc Nb, rhombohedral Sb and O₂ molecules.", "The gap in r²SCAN is typically 20 to 30% too narrow, by our tests."], "structure": {"cell": {"a": 5.567, "b": 4.93, "c": 11.915}, "sites": [["Nb", "4a", 0.1066, 0.014, 0], ["Sb", "4a", 0.0405, 0.4521, 0.253], ["O", "4a", 0.0768, 0.7025, 0.4361], ["O", "4a", 0.138, 0.2188, 0.5373], ["O", "4a", 0.1474, 0.8343, 0.8359], ["O", "4a", 0.1729, 0.1667, 0.1462]], "relaxed_in": "r²SCAN", "before_relaxation": {"source": "a measured one from the Crystallography Open Database", "space_group": "Pna2_1", "cell": {"a": 5.557, "b": 4.932, "c": 11.795}, "sites": [["Nb", "4a", 0.1055, 0.0083, 0], ["Sb", "4a", 0.0255, 0.4484, 0.2516], ["O", "4a", 0.0818, 0.7112, 0.4418], ["O", "4a", 0.1303, 0.2233, 0.5443], ["O", "4a", 0.1529, 0.8324, 0.8397], ["O", "4a", 0.1779, 0.1655, 0.1505]]}}, "values": {"formation_energy_eV_per_atom": -2.302, "energy_above_hull_meV_per_atom": 0, "cohesive_energy_eV_per_atom": 5.69, "band_gap_eV": 2.99, "gap_is_direct": false, "least_direct_gap_eV": 3.09, "density_g_per_cm3": 5.66, "volume_Å3_per_atom": 13.63, "magnetic_order": "none", "formation_energy_with_spin_orbit_eV_per_atom": -2.296, "band_gap_with_spin_orbit_eV": 2.97, "least_direct_gap_with_spin_orbit_eV": 3.09, "dimensions_of_bonding": 3, "is_polar": true, "nearest_neighbours_Å": {"Nb–O": 1.84, "Sb–O": 2.02}, "neighbours": {"Nb": "6 O at 1.84 to 2.16 Å [NbO₆ octahedron, uneven bonds, angles 77 to 100°]", "Sb": "5 O (3 at 2.02 to 2.08 and 2 at 2.48 to 2.51 Å)", "O1": "2 Nb at 1.89 and 2.13 Å (129° apart) and 1 Sb at 2.51 Å", "O2": "2 Nb at 1.84 and 2.08 Å (153° apart)", "O3": "2 Sb at 2.02 and 2.08 Å and 1 Nb at 2.16 Å", "O4": "1 Nb at 1.93 Å and 2 Sb at 2.03 and 2.48 Å"}, "shortest_distances_of_other_pairs_Å": {"Sb–Sb": 3.42, "Nb–Sb": 3.55, "Nb–Nb": 3.63}, "lowest_mixture_of_other_formulas": [{"formula": "Nb2O5", "space_group": "C2/c", "share_of_atoms": 0.583, "formation_energy_eV_per_atom": -2.889, "structure_is_from": "the Materials Project"}, {"formula": "Sb2O3", "space_group": "Fd-3m", "share_of_atoms": 0.417, "formation_energy_eV_per_atom": -1.406, "structure_is_from": "the Materials Project"}], "energy_above_that_mixture_meV_per_atom": -32}, "measured": ["Measured at an unlisted temperature: a = 5.557 Å, b = 4.932 Å and c = 11.795 Å (Kristallografiya 26, 341, 1981; COD 1530606). The relaxed volume is 1.2% larger. In the measured cell, the relaxed fractional coordinates put every atom within 0.11 Å of its measured place.", "Measured: band gap 3.1 eV (powder).", "Measured: band gap 3.1 eV (powder, diffuse reflectance).", "Measured: band gap 3.12 eV (powder).", "Measured: density 5.68 g/cm³ (stibiocolumbite).", "Measured: density 5.68 g/cm³ (stibiocolumbite, calculated from unit cell, X-ray).", "Measured: volume 13.47 Å³/atom (diffraction)."], "notes_on_the_results": {"notes": ["Through its 6 O, Nb shares an edge with 1 Sb, and corners with 4 Nb (Nb–O–Nb 129 to 153°) and 4 Sb. Through its 5 O, Sb shares edges with 1 Nb and 2 Sb, and corners with 4 Nb.", "Another structure of this formula, one from the Materials Project in space group Pnna, lies 2 meV per atom above the crystal, which counts as a tie, and its volume is about 2% larger.", "The relaxed crystal is itself among the listed phases, one from the Materials Project, and the Materials Project or the COD lists a sample in its space group.", "No moments survive from a start with parallel spins.", "The band gap is indirect, from Γ to the zone-boundary point k = (0, 0.5, 0.5). The least direct gap lies at Γ. Here k is in the reciprocal axes of the conventional cell."]}, "run_times": {"relaxation_and_ground_state": ["r²SCAN single point, 3 runs (24 atoms): from 12 s (16 k-points) to 33 s (120 k-points) on 4 vCPUs (AMD EPYC), summing to 74 s.", "r²SCAN relaxation (24 atoms, 36 k-points, 8 steps): 13 s on 16 vCPUs (Intel Xeon).", "r²SCAN single point with band energies (24 atoms, 24 k-points, bands at 70 k-points): 11 s on 16 vCPUs (AMD EPYC).", "r²SCAN single point with band energies, 2 runs (24 atoms, 24 k-points): 19 s (bands at 15 k-points) and 22 s (bands at 16 k-points) on 4 vCPUs (AMD EPYC).", "r²SCAN+SOC single point with band energies (24 atoms, 16 k-points, bands at 14 k-points): 28 s on 16 vCPUs (Intel Xeon).", "Together these used 22 vCPU-minutes."]}}